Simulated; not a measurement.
{"formula": "Li4SmY3Te8", "space_group": "R-3m", "property": "refractive index and optical absorption", "method": {"name": "r²SCAN+rVV10 by independent particles, moved to HSE06's gap, without excitons, local fields, phonons or spin–orbit coupling", "program": "our DFT code", "known_error": "We have no test with 4f electrons held in the core, and in our tests on 54 other crystals with direct gaps over 1.2 eV, it missed the refractive index measured below the gap by 3% on average."}, "notes": ["If p, d or f levels of Te form a band edge, spin–orbit coupling mixes them, which can brighten a weak or forbidden transition, though not one that parity forbids. The 4f electrons of Sm are held in the core, so every transition from or to them is missing, and the real crystal can absorb light below these onsets.", "The onsets share the error of HSE06's gap. In our tests on six semiconductors with 4f electrons in the core, HSE06's gap was narrower than the measured one, mostly an edge of absorption, by 0.35 eV on average and by up to 0.6.", "The remaining notes are on the crystal's structure and ground state.", "Sm is calculated as trivalent, with its 4f electrons held in the core, so their moment and levels are left out. Its PAW file is pslibrary's, regenerated with an added f projector that was set by agreement with VASP.", "Sm's empty 4f level may really lie below the conduction band, and narrow the gap.", "The gap in r²SCAN+rVV10 is typically 20 to 30% too narrow, by our tests.", "With spin–orbit coupling a gap in r²SCAN+rVV10 is usually too narrow, so it needn't be nearer the real one than the gap without.", "The ground state's values with spin–orbit coupling are our DFT code's without it, plus the changes that VASP finds in r²SCAN, since our DFT code can't add it with our PAW files that hold 4f electrons in the core."], "caution": "Some of these results are doubtful; see the notes after them.", "values": {"refractive_index_at_long_wavelengths": 2.76, "electronic_permittivity": 7.63, "refractive_index_at_589_nm": 3.16, "refractive_index_at_589_nm_by_polarisation": {"across c": 3.24, "along c": 3.0}, "birefringence_at_long_wavelengths": 0.119, "birefringence_at_589_nm": 0.242, "abbe_number": null, "onset_of_direct_absorption_at_1_per_μm_eV": 2.73, "onset_above_band_gap_eV": 1.21, "onset_of_direct_absorption_at_10_per_μm_eV": 2.83, "direct_absorption_at_589_nm_per_μm": 0.072, "efficiency_of_an_ideal_solar_cell_0.5_μm_thick_by_direct_absorption_percent": 6.0}, "structure": {"cell": {"a": 8.682, "c": 21.093}, "sites": [["Li", "3a", 0, 0, 0], ["Li", "9e", 0.5, 0, 0], ["Sm", "3b", 0, 0, 0.5], ["Y", "9d", 0.5, 0, 0.5], ["Te", "6c", 0, 0, 0.2515], ["Te", "18h", 0.1648, 0.8352, 0.0811]], "relaxed_in": "r²SCAN+rVV10", "starting_structure": "a calculated one from the Alexandria database"}, "ground_state": {"method": "r²SCAN+rVV10", "program": "our DFT code", "energy_above_hull_meV_per_atom": 1, "magnetic_order_without_4f_moments": "none"}, "notes_on_the_results": {"notes": ["Every transition is moved up by 0.33 eV, which makes the least direct gap 1.53 eV, as in HSE06. That is also its band gap. The calculated cell is nearly 4 copies of a smaller one, whose bands it folds together, so the least direct gap here may be an indirect gap of that smaller cell.", "The transition across r²SCAN+rVV10's least direct gap, at Γ in this cell's folded zone, is forbidden or nearly so: its Kane energy 2|p|²/m is under 0.01 eV. The first transition at that point whose mean Kane energy is 1 eV or more lies 1.23 eV higher.", "Direct absorption that is under 1 per μm, but can still matter in a thick piece, begins at the least direct gap of 1.53 eV.", "The polarisations' onsets lie close together: their spread, from where one reaches 1 per μm to where all do, is 0.02 eV.", "Up to 9 eV, the mean ε₂, smoothed by 0.1 eV, has peaks of 17 at 3.0 eV and 12 at 5.5 eV.", "Light of 589 nm lies above the direct gap, so the index there is the real part of a complex one, which we haven't tested and which can change fast with the wavelength. The mean index rises by 0.5476 from 656 to 486 nm, for an Abbe number of 4.0, which doesn't count, since the crystal absorbs at or near those wavelengths.", "Sunlight (AM1.5G) offers 28.1 mA/cm² above the band gap of 1.53 eV, of which a film 500 nm thick on a mirror, with no reflection at its front, absorbs 5.5. With only the radiative loss of a perfect absorber with that gap, a film's efficiency would be 6.0%.", "Spin–orbit coupling, which is left out, narrows the band gap by an estimated 0.28 eV, and may move the onsets by as much. The absorption at 589 nm could then be much stronger.", "The remaining notes are on the crystal's structure and ground state.", "The ground state's band edges weren't searched for again with spin–orbit coupling, so its gap with that may be too wide."]}, "run_times": {"this_property": ["Our DFT code, HSE06 single point with band energies (16 atoms, 50 k-points, bands at 1 k-point): 3.0 min on 16 vCPUs (Intel Xeon).", "Our DFT code, r²SCAN+rVV10 single point with independent-particle optics (16 atoms, 50 k-points, 194 bands, k·p interpolation between the k-points): 2.0 min on 4 vCPUs (Intel Xeon).", "Our DFT code, r²SCAN+rVV10 single point with independent-particle optics (16 atoms, 50 k-points, 1 k-point for the optics, 46 empty bands): 59 s on 4 vCPUs (Intel Xeon).", "Together these used 59 vCPU-minutes."]}}